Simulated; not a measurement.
{"material": "GaN with In on 16.7% of the cation sites, as a (0001) film at +3% biaxial strain", "wanted": "its permittivity, stiffness and piezoelectric constants", "series": ["GaN with 8 X on cation sites, in a cell of 48 formula units, as a film at +3% strain: the element X changes", "GaN with n In on cation sites, in a cell of 48 formula units, as a film at +3% strain: the number n changes", "GaN with 8 In on cation sites, in a cell of 48 formula units, as a film: the strain changes"], "method": "Plane-wave PAW DFT in our DFT code, at 0 K, in a neutral periodic cell of 48 formula units, Ga40In8N48, with a smooth cutoff centred at 570 eV (510 in HSE06). Structures were searched with the learned potential PET-MAD, and relaxed on the forces of r²SCAN+rVV10. The cations are in one fixed quasi-random arrangement. The film is a bulk cell with no surfaces, whose plane is held at this strain from the same composition's stress-free wurtzite phase (positive is tensile). Its height is free. Values in r²SCAN, PBEsol and LDA are each relaxed again in that functional, on its own lattice. Gaps are between the last filled and the first empty level on four k-points that include Γ, after a search for lower electronic states, and HSE06's are on the r²SCAN+rVV10 structures. Optical permittivities and Born charges are by perturbation theory, on k-points that our DFT code refines. The ions' harmonic response, the stiffness and the Berry phases are by finite differences on a shifted 2×2×2 k-mesh.", "definitions": "Permittivities are relative and at fixed strain, stiffnesses are at fixed field, and piezoelectric constants are the proper ones. All are those of one domain, with no part from moving walls, hopping defects or a change of phase. Axis 3 is c, from a cation to the anion that it bonds along c, and the tensors are averaged about it. d33f = e33/C33 and e31f = e31 − e33·C13/C33 are a clamped film's, kt² = e33²/(e33² + ε₀·ε33·C33), and the sound speed is the longitudinal one at open circuit. Stiffnesses are the slopes of the stress in the strained state, and C13 is that of σ3. The effective polar frequency is that at which one vibration with all the Born charges' strength would give the ions' part of the permittivity. The shifts are means along axis 3, for a field or a strain along it, and linearity is tested only there. Coordinations are Hoppe's effective ones.", "known_errors": ["Mean errors of r²SCAN+rVV10 against measurements at room temperature, with marks that were set beforehand: undoped wurtzites' stiffness, 5% on 15 values (mark 10%); undoped wurtzites' piezoelectric constants, 17% on 6 values (mark 20%); undoped wurtzites' static permittivity, 8% on 5 values (mark 15%); d33 in wurtzite alloys other than AlScN, 57% on 4 values (mark 30%), which misses; their gain in d33, 37% on 6 changes with doping (mark 50%); wurtzites' optical permittivity, 12% on 11 values (mark 10%) and 37% on 5 changes with doping (mark 50%), which misses.", "For GaN alone, the sizes were off by these amounts: static permittivity +0 to +1% (2 values); stiffness −2 to +5% (5 values); optical permittivity +1% (1 value).", "Most alloys' measured values are films' or resonators', and laboratories differ by up to about half, so that error may not all be the method's. Strained films, GaN's piezoelectric constants and hosts other than AlN, GaN and ZnO weren't checked against measurements.", "Against denser k-meshes, in three alloys, the semilocal permittivities, stiffnesses and e33 moved by 0.2% at most, and the shears' e by under 2%.", "In 8 polar cells VASP, along our DFT code's patterns of shifts, differed on average by 12.6% in the ions' part of ε33, 1.2% in e33 and 0.3% in C33.", "In 12 nitride alloys, the standard deviation between two or three quasi-random arrangements was 0 to 8% in e33, 1 to 12% in d33f and 0 to 5% in ε33."], "phases": {"wurtzite": {"static_permittivity_33": {"r²SCAN+rVV10": 11.7, "r²SCAN": 11.77, "PBEsol": 12.58, "LDA": 11.96}, "static_permittivity_11": {"r²SCAN+rVV10": 11.21, "r²SCAN": 11.33, "PBEsol": 11.98, "LDA": 11.43}, "optical_permittivity_33": {"r²SCAN+rVV10": 6.01, "r²SCAN": 6.01, "PBEsol": 6.71, "LDA": 6.38}, "optical_permittivity_11": {"r²SCAN+rVV10": 6.06, "r²SCAN": 6.06, "PBEsol": 6.69, "LDA": 6.4}, "e33_C_per_m2": {"r²SCAN+rVV10": 1.3, "r²SCAN": 1.23, "PBEsol": 1.23, "LDA": 1.29}, "e31_C_per_m2": {"r²SCAN+rVV10": -0.21, "r²SCAN": -0.16, "PBEsol": -0.19, "LDA": -0.22}, "e15_C_per_m2": {"r²SCAN+rVV10": -0.18, "r²SCAN": -0.14, "PBEsol": -0.16, "LDA": -0.2}, "d33f_pm_per_V": {"r²SCAN+rVV10": 4.26, "r²SCAN": 4.07, "PBEsol": 4.26, "LDA": 4.17}, "e31f_C_per_m2": {"r²SCAN+rVV10": -0.58, "r²SCAN": -0.51, "PBEsol": -0.54, "LDA": -0.59}, "thickness_coupling_kt2_percent": {"r²SCAN+rVV10": 5.1, "r²SCAN": 4.6, "PBEsol": 4.5, "LDA": 4.8}, "C33_GPa": {"r²SCAN+rVV10": 304, "r²SCAN": 301, "PBEsol": 289, "LDA": 309}, "C11_GPa": {"r²SCAN+rVV10": 284, "r²SCAN": 280, "PBEsol": 268, "LDA": 287}, "C12_GPa": {"r²SCAN+rVV10": 91, "r²SCAN": 86, "PBEsol": 83, "LDA": 91}, "C13_GPa": {"r²SCAN+rVV10": 88, "r²SCAN": 85, "PBEsol": 82, "LDA": 89}, "C44_GPa": {"r²SCAN+rVV10": 90, "r²SCAN": 91, "PBEsol": 85, "LDA": 90}, "sound_speed_along_c_km_per_s": {"r²SCAN+rVV10": 7.25, "r²SCAN": 7.23, "PBEsol": 7.07, "LDA": 7.23}, "gap_eV": {"r²SCAN+rVV10": 1.48, "r²SCAN": 1.47, "PBEsol": 1.07, "LDA": 1.27, "HSE06": 2.31}, "lattice_constants_A": {"r²SCAN+rVV10": [3.333, 5.173], "r²SCAN": [3.341, 5.187], "PBEsol": [3.338, 5.186], "LDA": [3.307, 5.14]}, "what_explains_them_in_r²SCAN+rVV10": {"c_over_a": 1.552, "mean_u": 0.3852, "least_and_most_buckling_of_a_column_A": [0.41, 0.65], "volume_per_cation_site_A3": 24.89, "density_g_per_cm3": 6.087, "by_element": {"Ga": {"coordination": 4.0, "bond_A": 1.982, "bader_charge_e": 1.65, "born_charge_11_33_e": [2.71, 2.8], "shift_against_N_pm_per_MV_per_cm": 0.26, "shift_against_N_pm_per_percent_of_strain": 0.97}, "In": {"coordination": 4.0, "bond_A": 2.151, "bader_charge_e": 1.57, "born_charge_11_33_e": [2.79, 3.02], "shift_against_N_pm_per_MV_per_cm": 0.35, "shift_against_N_pm_per_percent_of_strain": 1.75}, "N": {"coordination": 3.9, "bond_A": 1.999, "bader_charge_e": -1.64, "born_charge_11_33_e": [-2.73, -2.84]}}, "mean_stress_in_the_plane_GPa": 10.9, "effective_polar_frequency_11_33_per_cm": [492, 487], "ions'_part_of_the_permittivity_33": {"linear": 5.69, "between fields of ±1 MV/cm": 5.69}, "with_the_ions_clamped": {"e33_C_per_m2": -0.74, "C33_GPa": 389}, "ions'_part_of_e33_C_per_m2": {"linear": 2.03, "between strains of ±0.5%": 2.03}}}}, "changes": {"from": "GaN with In on 16.7% of the cation sites, as a (0001) film at 0% biaxial strain", "the wurtzite phase's static permittivity along c": {"r²SCAN+rVV10": 0.5, "r²SCAN": 0.47, "PBEsol": 0.62, "LDA": 0.56, "methods_agree_on_the_sign": "yes"}, "the wurtzite phase's e33, in C/m²": {"r²SCAN+rVV10": 0.41, "r²SCAN": 0.4, "PBEsol": 0.39, "LDA": 0.39, "methods_agree_on_the_sign": "yes"}, "the wurtzite phase's d33 with its plane clamped, in pm/V": {"r²SCAN+rVV10": 1.79, "r²SCAN": 1.75, "PBEsol": 1.83, "LDA": 1.72, "methods_agree_on_the_sign": "yes"}, "the wurtzite phase's thickness coupling kt², in %": {"r²SCAN+rVV10": 2.9, "r²SCAN": 2.7, "PBEsol": 2.6, "LDA": 2.7, "methods_agree_on_the_sign": "yes"}, "the wurtzite phase's C33, in GPa": {"r²SCAN+rVV10": -58, "r²SCAN": -57, "PBEsol": -55, "LDA": -60, "methods_agree_on_the_sign": "yes"}}, "r²SCAN+rVV10_structure_of_the_wurtzite_phase": {"cell_A": [[10.0, 0.0, 0.0], [0.0, 11.547, 0.0], [0.0, 0.0, 10.347]], "fractional_positions": {"Ga": "0.0016 0.0004 0.0000; 0.1646 0.2482 0.9997; 0.9995 0.1633 0.2496; 0.1627 0.4115 0.2476; 0.9961 0.0005 0.5003; 0.1614 0.2499 0.5000; 0.9989 0.1664 0.7498; 0.1612 0.4121 0.7532; 0.0033 0.5018 0.9977; 0.1618 0.7525 0.0009; 0.0019 0.6704 0.2506; 0.1610 0.9200 0.2474; 0.9973 0.4996 0.5038; 0.1586 0.7546 0.5010; 0.9977 0.6674 0.7500; 0.1612 0.9203 0.7533; 0.3300 0.9998 0.0012; 0.4996 0.2502 0.0032; 0.3309 0.1692 0.2471; 0.5020 0.4081 0.2489; 0.5035 0.2465 0.4969; 0.3312 0.1636 0.7527; 0.3307 0.4950 0.0057; 0.4988 0.7517 0.9980; 0.5019 0.9220 0.2513; 0.5065 0.7537 0.5050; 0.5005 0.9192 0.7505; 0.8344 0.2503 0.9969; 0.6688 0.1630 0.2531; 0.6720 0.9990 0.5013; 0.8342 0.2491 0.5035; 0.6685 0.1655 0.7470; 0.8373 0.4176 0.7519; 0.6653 0.4997 0.9980; 0.8397 0.7497 0.9981; 0.8375 0.9182 0.2529; 0.6727 0.4999 0.5050; 0.8352 0.7497 0.5035; 0.6730 0.6704 0.7519; 0.8379 0.9159 0.7477", "In": "0.3315 0.0014 0.4961; 0.5020 0.4107 0.7490; 0.3306 0.6698 0.2448; 0.3306 0.4971 0.4914; 0.3297 0.6703 0.7503; 0.6684 0.0004 0.9967; 0.8367 0.4138 0.2473; 0.6689 0.6700 0.2480", "N": "0.9988 0.0020 0.1898; 0.1626 0.2474 0.1892; 0.9977 0.1650 0.4411; 0.1488 0.4100 0.4360; 0.9990 0.0031 0.6903; 0.1649 0.2473 0.6916; 0.9996 0.1658 0.9397; 0.1652 0.4136 0.9434; 0.0125 0.5085 0.1861; 0.1538 0.7597 0.1880; 0.9984 0.6646 0.4418; 0.1514 0.9142 0.4359; 0.0010 0.5006 0.6942; 0.1509 0.7598 0.6898; 0.0018 0.6655 0.9390; 0.1654 0.9178 0.9433; 0.3315 0.0023 0.1945; 0.5021 0.2435 0.1927; 0.3312 0.1811 0.4356; 0.5162 0.4105 0.4403; 0.3302 0.9983 0.7030; 0.4991 0.2330 0.6853; 0.3329 0.1671 0.9438; 0.4977 0.4159 0.9548; 0.3327 0.4850 0.1971; 0.5008 0.7663 0.1837; 0.3331 0.6825 0.4545; 0.5135 0.9138 0.4402; 0.3194 0.4923 0.6966; 0.5130 0.7568 0.6933; 0.3303 0.6643 0.9606; 0.4875 0.9130 0.9379; 0.6699 0.9995 0.2033; 0.8338 0.2359 0.1861; 0.6704 0.1647 0.4434; 0.8344 0.4152 0.4544; 0.6703 0.9993 0.6942; 0.8340 0.2508 0.6934; 0.6660 0.1797 0.9354; 0.8356 0.4180 0.9439; 0.6555 0.4941 0.1844; 0.8467 0.7576 0.1870; 0.6691 0.6656 0.4548; 0.8347 0.9147 0.4437; 0.6789 0.5063 0.6940; 0.8360 0.7514 0.6926; 0.6683 0.6681 0.9436; 0.8471 0.9110 0.9360"}}, "run_times": ["one phase's search with PET-MAD, and its r²SCAN+rVV10 relaxations in our DFT code, 2 runs (96 atoms): 154 to 179 s each on 4 vCPUs (AMD EPYC).", "one phase's r²SCAN+rVV10 relaxations in our DFT code as a clamped film, with starts and steps from PET-MAD (96 atoms): 188 s on 8 vCPUs (Intel Xeon).", "r²SCAN+rVV10 relaxations and responses to fields and strains, for 1 phase, in our DFT code (96 atoms): 9,070 s on 16 vCPUs (AMD EPYC 9755).", "the phases relaxed again in r²SCAN, in our DFT code, with steps from PET-MAD (96 atoms): 62 s on 8 vCPUs (AMD EPYC).", "r²SCAN relaxations and responses to fields and strains, for 1 phase, in our DFT code (96 atoms): 3,860 s on 16 vCPUs (AMD EPYC).", "the phases relaxed again in PBEsol, in our DFT code, with steps from PET-MAD (96 atoms): 66 s on 8 vCPUs (Intel Xeon).", "PBEsol relaxations and responses to fields and strains, for 1 phase, in our DFT code (96 atoms): 4,102 s on 16 vCPUs (Intel Xeon).", "the phases relaxed again in LDA, in our DFT code, with steps from PET-MAD (96 atoms): 56 s on 8 vCPUs (AMD EPYC).", "LDA relaxations and responses to fields and strains, for 1 phase, in our DFT code (96 atoms): 2,805 s on 16 vCPUs (AMD EPYC).", "HSE06 single points in our DFT code, with a search for lower electronic states (96 atoms): 353 s on 16 vCPUs (AMD EPYC 9755)."]}